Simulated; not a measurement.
{"formula": "Pb2ZrTiO6", "space_group": "I4mm", "property": "thermal expansion", "method": {"name": "the quasi-harmonic approximation to first order (Grüneisen's relation), by finite displacements in r²SCAN", "program": "The DFT code for the forces and stresses, with our own scripts for the phonons and their sums", "known_error": "In our test of r²SCAN on 31 insulators without moments, mostly simple and all bonded in three dimensions, which left out unsettled results, the mean coefficient near 300 K was typically 9% from the measured one, and nine in ten were within 20%."}, "notes": ["Wavevectors q are in the reciprocal axes of the conventional cell.", "The vibrations are calculated without spin–orbit coupling, which can shift them with such heavy atoms.", "The remaining notes are on the crystal's structure and ground state.", "The gap in r²SCAN is typically 20 to 30% too narrow, by our tests."], "caution": "Some of these results are doubtful; see the notes after them.", "values": {"mean_linear_expansion_at_300_K_1e-6_per_K": null}, "structure": {"cell": {"a": 5.679, "c": 8.428}, "sites": [["Pb", "4b", 0, 0.5, 0], ["Zr", "2a", 0, 0, 0.2235], ["Ti", "2a", 0, 0, 0.7208], ["O", "2a", 0, 0, 0.4527], ["O", "2a", 0, 0, 0.9351], ["O", "8c", 0.2427, 0.2427, 0.6829]], "relaxed_in": "r²SCAN", "starting_structure": "an ordered model of a disordered alloy, made by putting other elements into a structure from the Materials Project or the Crystallography Open Database and relaxing it with the learned potential PET-OMat"}, "ground_state": {"method": "r²SCAN", "program": "dft", "energy_above_hull_meV_per_atom": 31, "magnetic_order": "none"}, "notes_on_the_results": {"notes": ["The expansion isn't settled, since its modes vary too much over the zone: a set of wavevectors and a finer one give mean linear coefficients of 1.8 and −2.1 × 10⁻⁶/K, and differ by up to 39.8 along an axis. Also, at the wavevectors that were sampled some modes change so steeply with strain that by 300 K the terms which this first-order theory leaves out are large. The mode most at fault lies at 18 cm⁻¹, with 95% of its kinetic energy on Pb, and has a Grüneisen parameter of −13.0. Taken at face value it gives a mean linear coefficient of −2.1 × 10⁻⁶/K. The numbers that follow may be far off, and aren't counted as results. The phonons are frozen waves at 3 special wavevectors, in supercells of up to 40 atoms, with the crystal pulled and pushed by up to 0.8%. As a check, a set that samples the zone more coarsely (one special wavevector, in a supercell of 20 atoms) gives a mean coefficient of 1.8 × 10⁻⁶/K and a mean Grüneisen parameter of 0.21. Along an axis the two sets' coefficients differ by up to 39.8 × 10⁻⁶/K. Both sets were chosen from the lattice alone, since none of the learned potentials could guide the choice.", "At 300 K the mean linear coefficient is −2.1 × 10⁻⁶/K: 43.0 across c and −92.2 along c. The mean coefficient is −2.6 at 200 K. By 400 K its length along an axis has changed by over 1.7%, beyond which this first-order theory isn't trusted. At face value, and if the crystal stays solid, it gives −1.8 at 400 K, −1.6 at 500 K, −1.4 at 700 K, −1.3 at 1000 K, −1.3 at 1300 K and an average of −1.5 from 300 to 1000 K, which isn't counted as a result. The modes and the stiffness are kept as at 0 K, so above 300 K a real crystal's coefficient usually rises further than these do. At 100 K these wavevectors give −3.4, which may be far off, since they stand poorly for the lowest modes.", "At 300 K the coefficient is the mean Grüneisen parameter, −0.24, times the heat capacity, 2.51 J/(K cm³), over three times the bulk modulus, 98.6 GPa by Reuss's bound, all at the volume that zero-point motion gives at 0 K. The first two multiply to the thermal pressure coefficient, by which the pressure rises at fixed volume: −0.61 MPa/K. The full quasi-harmonic approximation, which lets the crystal soften as it swells, runs away by 300 K. Here the full approximation takes each frequency as a straight line in the strain. In our test on seven cubic crystals, a fifth to a third of its rise over the first-order value came from that simplification.", "The lowest third of the modes, at 86 cm⁻¹ on average and with 57% of their kinetic energy on Pb, have a Grüneisen parameter of −1.30, and add −4.4 × 10⁻⁶/K to the mean coefficient. For the middle third (251 cm⁻¹, 67% on O) those are 0.42 and 1.3, and for the highest (521 cm⁻¹, 84% on O) 0.49 and 1.0. In the coarser set of wavevectors the parameters differ from these by up to 1.42, and the frequencies by up to 2%.", "Modes with a negative Grüneisen parameter, which stiffen as the crystal swells, take 6.2 × 10⁻⁶/K from the mean coefficient, which is more than the rest adds. They lie at 89 cm⁻¹ on average, with 51% of their kinetic energy on Pb.", "If the cell were held, the thermal pressure would grow by 7.01 across c and −2.28 along c, in MPa/K. The compliances that turn that into strain, at the volume of 0 K, are S₁₁ + S₁₂ = 4.85, S₁₃ = −3.94 and S₃₃ = 16.2 per TPa.", "Zero-point motion changes the static crystal's volume by +0.22%, and warming to 300 K by a further −0.25%, which makes 13.58 Å³ per atom. That takes the bulk modulus from the static crystal's 95.0 GPa to 118.7. The heat capacity at 300 K is 20.6 J/(K·mol of atoms) at constant volume, and 20.6 at constant pressure.", "The calculated modes' frequencies follow, in cm⁻¹ at the volume of 0 K, with each one's Grüneisen parameter under an even pressure in brackets. At q = (0, 0, 1/2), which stands for 25.0% of the zone: 2 × 12 (−2.77), 2 × 35 (−0.33), 75 (−15), 80 (3.19), 81 (−0.73), 2 × 101 (0.23), 2 × 159 (−1.03), 175 (2.66), 2 × 202 (−0.57), 220 (3.19), 2 × 256 (−0.26), 283 (−0.53), 2 × 316 (1.19), 2 × 363 (0.45), 415 (−0.39), 444 (0.12), 501 (2.05), 2 × 502 (1.24), 597 (−0.43), 766 (−0.28), 786 (0.87). At q = (1/2, 0, 0), which stands for 50.0% of the zone: 13 (−14), 44 (−0.39), 45 (1.01), 63 (−0.06), 72 (−0.63), 73 (0.20), 121 (−0.08), 143 (0.64), 157 (0.06), 161 (−1.21), 173 (−1.13), 201 (0.98), 217 (−0.92), 238 (3.14), 250 (0.24), 252 (0.43), 282 (−0.03), 291 (−0.04), 310 (0.93), 325 (−0.33), 341 (−0.07), 355 (−0.67), 385 (0.87), 445 (0.12), 489 (1.77), 516 (1.68), 569 (−0.96), 589 (0.20), 719 (1.02), 791 (0.46). At q = (1/2, 1/2, 1/2), which stands for 25.0% of the zone: 38 (1.01), 52 (−0.16), 2 × 66 (−0.30), 73 (0.09), 80 (−0.64), 2 × 141 (−0.69), 2 × 146 (−1.00), 165 (3.94), 188 (3.35), 2 × 249 (0.32), 2 × 257 (−0.55), 271 (−0.99), 290 (−0.45), 321 (−0.44), 340 (0.16), 2 × 345 (0.32), 2 × 443 (0.52), 2 × 484 (1.43), 577 (0.21), 589 (−0.08), 739 (0.67), 755 (0.73).", "In DFT the crystal has no imaginary mode at the wavevectors that were calculated for these numbers, at the volume that it has at rest. But in the learned potentials PET-OMAD, PET-MAD and PET-OMat, which relax the structure in place of DFT, the crystal has imaginary modes of 24i, 29i and 26i cm⁻¹ at rest or under a slight strain. None of the distortions that DFT tried, frozen in with nothing relaxed, lowers its energy noticeably. If it has a very soft mode after all, so few wavevectors miss what that adds. Left out are defects, melting and other changes of phase, and any anharmonicity beyond the modes' shift with strain.", "Its harmonic spectrum, by frozen waves, leaves it unsettled whether any mode is imaginary. The lowest came out at 12i cm⁻¹ at Γ.", "The remaining notes are on the crystal's structure and ground state.", "Another structure of this formula, one from the Materials Project in space group P4mm, lies 10 meV per atom below the crystal."]}, "run_times": {"this_property": ["The learned potential PET-OMAD, relaxation, and quasi-harmonic phonons in supercells (10-atom unit cell): 47 s on 4 vCPUs (AMD EPYC).", "The learned potential PET-MAD, relaxation, and quasi-harmonic phonons in supercells (10-atom unit cell): 89 s on 4 vCPUs (AMD EPYC).", "The learned potential PET-OMat, relaxation, and quasi-harmonic phonons in supercells (10-atom unit cell): 60 s on 4 vCPUs (AMD EPYC).", "The learned potential PET-MAD, search for soft phonons and shears in small supercells, with nothing relaxed (10-atom unit cell, 4 irreducible q-points): 32 s on 4 vCPUs (AMD EPYC).", "The learned potential PET-OMat, search for soft phonons and shears in small supercells, with nothing relaxed (10-atom unit cell, 4 irreducible q-points): 25 s on 4 vCPUs (AMD EPYC).", "r²SCAN single point, 27 runs: from 8 s (10 atoms, 200 k-points) to 35 s (20 atoms, 150 k-points) on 4 vCPUs (AMD EPYC), summing to 7.0 min.", "r²SCAN single point, 158 runs: from 9 s (20 atoms, 60 k-points) to 39 s (40 atoms, 36 k-points) on 16 vCPUs (AMD EPYC), summing to 53 min.", "Together these used 15 vCPU-hours."]}}